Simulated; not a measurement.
{"subject": "A step of wet etching: the Si–N bond of Si(NH₂)₃–NH₂, attacked in water by H₂O₂, keeping its O–O bond, with 3 further water molecules", "context": "The cluster is a free molecule that stands for one site of silicon nitride, with no lattice to hold it. The etchant is met in peroxide baths. Clusters and etchants are crossed systematically, so this needn't be a workable etch, and one step's rate isn't a film's etch rate.", "cluster_smiles": "N[Si:1](N)(N)[NH2:2]", "etchant_smiles": "[OH:3]O", "numbered_atoms": "1 is the centre, 2 leaves it, and 3 or an atom like it attacks. Protons on N, O, S and halogens are free to move, so the names are of the starting forms.", "total_charge": 0, "method": {"search": "A learned potential (OrbMol-v2), with a correction for the solvent that we fitted to DFT, searched at random for the complexes, intermediates and saddles, with protons passing directly or by way of the other molecules. It kept only paths on which the named etchant breaks the named bond, though a water may bind the centre too, and which leave the cluster's other bonds whole. So an attack by another of the molecules, on another bond or on a capping group may be faster. Most of that search ran on a quicker network that we taught to copy the potential, which then refined the lowest. All structures are closed shells, so no path by way of radicals, or of the solid's own electrons and holes, was searched.", "structures_and_vibrations": "B3LYP-D4 in PySCF, in a C-PCM continuum of water with SMD's radii (but at least 2 Å for metals), then converged the lowest candidates, followed each saddle downhill to both its ends by relaxations in short steps, and gave the vibrations, by differences of its forces. Its basis is def2-SVP on H to F, and def2-TZVP on heavier atoms without the main groups' f functions, with diffuse functions on N, chalcogens and halogens. Every structure, vibration and energy here is from DFT or beyond. ", "energies": "Final energies are single points by PySCF, in the def2-TZVPD basis with density fitting, in SMD's continuum of water at 25 °C, with SMD18's radii for Br and I and at least 2 Å for each metal. Elements past Kr have def2's scalar-relativistic core potentials, and there is no other relativity, no spin–orbit coupling and no counterpoise correction. The second continuum is C-PCM, with 1.2 times the van der Waals radii (1.32 Å for H, and at least 2.4 Å for metals) and no surface tensions. The values in a vacuum are on the same structures. There most ions with two or more negative charges don't bind their last electrons, which only the basis holds in. CCSD(T) is a composite estimate of its basis limit in a vacuum, with ωB97M-V's solvation energy added: Hartree–Fock in quadruple zeta, MP2's correlation extrapolated from triple and quadruple zeta (both by PySCF), and Psi4's DLPNO-CCSD(T) less its local MP2 in triple zeta, with its normal cut-offs, but for a tight one on pairs and looser ones on triples. The bases are jun-cc-pV(n+d)Z for H, B to F and Al to Cl, cc-pwCVnZ for the d block, and aug-cc-pwCVnZ less its highest diffuse shell for the heavier p block, with core potentials from Cu on. The d block's outer cores and the heavier p block's d shells are correlated, and other cores are frozen. On 14 small reactions of ours, the local approximation was 0.014 eV (0.6% of their mean size) from canonical CCSD(T) on average, and at most 0.04 eV (3%), and bound every complex a little too weakly.", "charges_and_bond_orders": "Charges, Wiberg's bond orders (both in intrinsic atomic orbitals) and frontier levels are ωB97M-V's in SMD. Atoms are numbered by their lines in that point's own structure, and angles are in degrees.", "free_energies": "A free energy adds to each method's energy the zero-point and thermal terms of a rigid rotor and harmonic oscillator, with Grimme's free-rotor entropy for soft modes, at 1 mol/L. Each state is the lowest arrangement that was found for it, with no symmetry number or entropy of conformers, so values are for one bond. Changes of conformer and of hydrogen bonds, the moves of protons away from an intermediate's centre or within the reactants' and products' complexes, and a metal's uptake of water are all taken to be fast.", "barriers_and_rates": "The barrier is the largest rise in free energy along the path, from the separate reactants, their complex, or any intermediate that is reached before that rise's top. B3LYP-D4, with estimated thermal terms, judges which minima off the path are so reached. But where such a minimum seemed deep enough to raise the barrier, and its way in lay within about 30 kJ/mol of that top, ωB97M-V at 25 °C settles it for all methods. Every method's barrier is along the path that is lowest by ωB97M-V, which needn't be its own lowest. Rates are Eyring's, with no tunnelling or recrossing. The continuum is that of pure water at 25 °C at every temperature, which is a rough stand-in for a hot or concentrated bath, and its own entropy is counted in the energy. Bringing molecules together costs a gas's entropy here, so a barrier from the separate reactants probably grows too fast with temperature, by roughly 15 kJ/mol in 100 K, and these rates give no reliable activation energy."}, "known_errors": "These calculations missed their check against measurements, in every method. On 31 measured rates of molecules in water, ωB97M-V's barriers are 13 kJ/mol (17%) off on average, which is over a hundredfold in rate. It orders 49 of 53 clearly different pairs of molecules' rates rightly, but its differences are about as far off as the measured ones are large. Against 19 etch rates of Si, Ge and their compounds, each taken as one site's barrier, it's 27 kJ/mol (30%) off, and orders only 16 of 21 clear pairs rightly, so it doesn't predict selectivities. Its 22 activation energies are 30 kJ/mol (51%) too low on average. No molecule tested an oxidation, fluoride's attack on Si, or any bond of Si or Ge but Si–O, and nothing tested HfO₂, ZrO₂, a low-k film or any III–V compound but AlN. For Si–N bonds, ωB97M-V's barriers are 38 kJ/mol (40%) too low on average against six etch rates of silicon nitride, and they wrongly make it faster than silica in dilute HF. In our own tests, three new searches in place of the one, with an earlier and less thorough way of following them up, moved 102 barriers by 4 kJ/mol (6%) on average, 13 of them by over 10, and by at most 26. Converging and vibrating the structures again in a triple-zeta basis on every atom moved 21 smaller cases' barriers by 1.2 kJ/mol (1.4%) on average, and by at most 4. The forces leave out the grid's response. Adding it, on a finer grid, moved 34 structures' free energies by 0.3 kJ/mol on average (0.4% of a typical barrier), and by at most 3.", "separate_reactants": {"about": "The zero of every level is the cluster alone at 1 mol/L, and the etchant together with its waters at 1 mol/L, each in the continuum.", "cluster": {"centre": "Si2", "centre's_charge": 1.73, "centre's_neighbours": [{"atoms": "Si2–N5", "group": "NH₂, which leaves", "length_ang": 1.724, "bond_order": 0.8, "charge": -1.06, "hydrogen_bonds_accepted": 0}, {"atoms": "Si2–N1", "group": "NH₂", "length_ang": 1.724, "bond_order": 0.8, "charge": -1.06, "hydrogen_bonds_accepted": 0, "angle_from_the_leaving_atom": 103}, {"atoms": "Si2–N3", "group": "NH₂", "length_ang": 1.724, "bond_order": 0.8, "charge": -1.06, "hydrogen_bonds_accepted": 0, "angle_from_the_leaving_atom": 103}, {"atoms": "Si2–N4", "group": "NH₂", "length_ang": 1.724, "bond_order": 0.8, "charge": -1.06, "hydrogen_bonds_accepted": 0, "angle_from_the_leaving_atom": 123}], "highest_filled_eV": -9.204, "lowest_empty_eV": 0.841}, "etchant_with_its_waters": {"molecules": "H₂O₂ + 3 H₂O", "highest_filled_eV": -10.452}}, "mechanism": "associative: the centre takes a new group, and the bond breaks afterwards", "lowest_path_found": [{"point": "the reactants' complex", "molecules": "SiH₈N₄ + H₂O₂ + 3 H₂O", "free_energy_at_25_C_kJ_per_mol": {"ωB97M-V": 9.8, "PBE0-D3(BJ)": -1.1, "r²SCAN-D4": -1.6, "LC-ωPBE-D3(BJ)": 5.8, "CCSD(T)": 14.1, "ωB97M-V in C-PCM": 18.5}, "energy_without_thermal_terms_by_ωB97M-V_kJ_per_mol": -49.9, "centre": "Si2", "centre's_charge": 1.75, "centre's_neighbours": [{"atoms": "Si2–N5", "group": "NH₂, which leaves", "length_ang": 1.709, "bond_order": 0.84, "charge": -1.05, "hydrogen_bonds_accepted": 0}, {"atoms": "Si2–N1", "group": "NH₂", "length_ang": 1.744, "bond_order": 0.74, "charge": -1.0, "hydrogen_bonds_accepted": 1, "angle_from_the_leaving_atom": 121}, {"atoms": "Si2–N3", "group": "NH₂", "length_ang": 1.736, "bond_order": 0.77, "charge": -1.02, "hydrogen_bonds_accepted": 1, "angle_from_the_leaving_atom": 109}, {"atoms": "Si2–N4", "group": "NH₂", "length_ang": 1.73, "bond_order": 0.77, "charge": -1.01, "hydrogen_bonds_accepted": 1, "angle_from_the_leaving_atom": 104}]}, {"point": "saddle 1", "what": "Between the two ends of its descents, Si2–O6 forms.", "unstable_mode_per_cm": "85i", "that_mode_mostly_changes": ["Si2–O6"], "free_energy_at_25_C_kJ_per_mol": {"ωB97M-V": 51.0, "PBE0-D3(BJ)": 49.6, "r²SCAN-D4": 40.4, "LC-ωPBE-D3(BJ)": 50.7, "CCSD(T)": 58.9, "ωB97M-V in C-PCM": 57.5}, "energy_without_thermal_terms_by_ωB97M-V_kJ_per_mol": -5.4, "centre": "Si2", "centre's_charge": 1.74, "centre's_neighbours": [{"atoms": "Si2–N5", "group": "NH₃, which leaves", "length_ang": 1.856, "bond_order": 0.52, "charge": -0.79, "hydrogen_bonds_accepted": 0}, {"atoms": "Si2–N1", "group": "NH₂", "length_ang": 1.707, "bond_order": 0.84, "charge": -1.04, "hydrogen_bonds_accepted": 0, "angle_from_the_leaving_atom": 107}, {"atoms": "Si2–N3", "group": "NH₂", "length_ang": 1.727, "bond_order": 0.8, "charge": -1.06, "hydrogen_bonds_accepted": 0, "angle_from_the_leaving_atom": 105}, {"atoms": "Si2–N4", "group": "NH₂", "length_ang": 1.704, "bond_order": 0.84, "charge": -1.04, "hydrogen_bonds_accepted": 0, "angle_from_the_leaving_atom": 109}, {"atoms": "Si2–O6", "group": "O(O)", "length_ang": 2.508, "bond_order": 0.15, "charge": -0.55, "hydrogen_bonds_accepted": 2, "angle_from_the_leaving_atom": 74}], "other_imaginary_modes_counted_as_real_per_cm": ["58i"]}, {"point": "intermediate 1", "what": "an adduct", "molecules": "SiH₁₀N₄O₂ + 3 H₂O", "free_energy_at_25_C_kJ_per_mol": {"ωB97M-V": -6.2, "PBE0-D3(BJ)": -10.0, "r²SCAN-D4": -19.0, "LC-ωPBE-D3(BJ)": -8.0, "CCSD(T)": -3.8, "ωB97M-V in C-PCM": 3.1}, "energy_without_thermal_terms_by_ωB97M-V_kJ_per_mol": -78.9, "centre": "Si2", "centre's_charge": 1.72, "centre's_neighbours": [{"atoms": "Si2–N5", "group": "NH₃, which leaves", "length_ang": 2.027, "bond_order": 0.4, "charge": -0.76, "hydrogen_bonds_accepted": 0}, {"atoms": "Si2–N1", "group": "NH₂", "length_ang": 1.727, "bond_order": 0.81, "charge": -1.04, "hydrogen_bonds_accepted": 0, "angle_from_the_leaving_atom": 89}, {"atoms": "Si2–N3", "group": "NH₂", "length_ang": 1.756, "bond_order": 0.73, "charge": -1.01, "hydrogen_bonds_accepted": 1, "angle_from_the_leaving_atom": 88}, {"atoms": "Si2–N4", "group": "NH₂", "length_ang": 1.767, "bond_order": 0.71, "charge": -1.0, "hydrogen_bonds_accepted": 1, "angle_from_the_leaving_atom": 87}, {"atoms": "Si2–O6", "group": "O(O)", "length_ang": 1.807, "bond_order": 0.51, "charge": -0.55, "hydrogen_bonds_accepted": 1, "angle_from_the_leaving_atom": 175}]}, {"point": "saddle 2", "what": "Between the two ends of its descents, Si2–N5 breaks.", "unstable_mode_per_cm": "100i", "that_mode_mostly_changes": ["Si2–N5"], "free_energy_at_25_C_kJ_per_mol": {"ωB97M-V": 6.9, "PBE0-D3(BJ)": 4.9, "r²SCAN-D4": -3.1, "LC-ωPBE-D3(BJ)": 10.8, "CCSD(T)": 13.6, "ωB97M-V in C-PCM": 7.1}, "energy_without_thermal_terms_by_ωB97M-V_kJ_per_mol": -51.6, "centre": "Si2", "centre's_charge": 1.77, "centre's_neighbours": [{"atoms": "Si2–N5", "group": "NH₃, which leaves", "length_ang": 2.783, "bond_order": 0.11, "charge": -0.85, "hydrogen_bonds_accepted": 0}, {"atoms": "Si2–N1", "group": "NH₂", "length_ang": 1.712, "bond_order": 0.83, "charge": -1.05, "hydrogen_bonds_accepted": 0, "angle_from_the_leaving_atom": 81}, {"atoms": "Si2–N3", "group": "NH₂", "length_ang": 1.736, "bond_order": 0.76, "charge": -1.01, "hydrogen_bonds_accepted": 1, "angle_from_the_leaving_atom": 80}, {"atoms": "Si2–N4", "group": "NH₂", "length_ang": 1.74, "bond_order": 0.76, "charge": -1.0, "hydrogen_bonds_accepted": 1, "angle_from_the_leaving_atom": 78}, {"atoms": "Si2–O6", "group": "O(O)", "length_ang": 1.712, "bond_order": 0.63, "charge": -0.58, "hydrogen_bonds_accepted": 0, "angle_from_the_leaving_atom": 173}]}, {"point": "the products' complex", "molecules": "SiH₉N₃O₃ + NH₃ + 2 H₂O", "free_energy_at_25_C_kJ_per_mol": {"ωB97M-V": -53.0, "PBE0-D3(BJ)": -56.2, "r²SCAN-D4": -73.0, "LC-ωPBE-D3(BJ)": -55.7, "CCSD(T)": -47.8, "ωB97M-V in C-PCM": -40.2}, "energy_without_thermal_terms_by_ωB97M-V_kJ_per_mol": -119.3, "centre": "Si2", "centre's_charge": 1.75, "centre's_neighbours": [{"atoms": "Si2–N5", "group": "NH₃, which leaves", "length_ang": 4.055, "bond_order": 0, "charge": -0.82, "hydrogen_bonds_accepted": 1}, {"atoms": "Si2–N1", "group": "NH₃", "length_ang": 2.012, "bond_order": 0.4, "charge": -0.76, "hydrogen_bonds_accepted": 0}, {"atoms": "Si2–N3", "group": "NH₂", "length_ang": 1.722, "bond_order": 0.81, "charge": -1.05, "hydrogen_bonds_accepted": 0}, {"atoms": "Si2–N4", "group": "NH₃", "length_ang": 1.981, "bond_order": 0.42, "charge": -0.76, "hydrogen_bonds_accepted": 0}, {"atoms": "Si2–O7", "group": "O(O)", "length_ang": 1.731, "bond_order": 0.59, "charge": -0.6, "hydrogen_bonds_accepted": 0}, {"atoms": "Si2–O8", "group": "O", "length_ang": 1.6, "bond_order": 0.93, "charge": -1.1, "hydrogen_bonds_accepted": 2}]}], "barrier": {"at_25_C_kJ_per_mol": {"ωB97M-V": 51.0, "PBE0-D3(BJ)": 50.6, "r²SCAN-D4": 42.1, "LC-ωPBE-D3(BJ)": 50.7, "CCSD(T)": 58.9, "ωB97M-V in C-PCM": 57.5}, "range_over_the_methods_kJ_per_mol": 16.8, "that_range_as_percent_of_ωB97M-V's_barrier": 33, "by_ωB97M-V_it_runs": "from the separate reactants to saddle 1", "its_parts_by_ωB97M-V_kJ_per_mol": {"energy_in_a_vacuum": -29.5, "the_continuum": 24.1, "zero_point_energy": 7.2, "thermal_enthalpy": 0.2, "minus_T_times_entropy": 49.1}, "the_same_rise_by_the_structures'_B3LYP-D4_kJ_per_mol": 49.5}, "rates": [{"celsius": 25, "barrier_by_ωB97M-V_kJ_per_mol": 51.0, "log10_of_the_rate_per_second_with_1_mol_per_L_of_etchant": {"ωB97M-V": 3.9, "PBE0-D3(BJ)": 3.9, "r²SCAN-D4": 5.4, "LC-ωPBE-D3(BJ)": 3.9, "CCSD(T)": 2.5, "ωB97M-V in C-PCM": 2.7}, "log10_of_the_dilute_rate_constant_from_the_separate_reactants_by_ωB97M-V_L_per_mol_s": 3.9}, {"celsius": 80, "barrier_by_ωB97M-V_kJ_per_mol": 60.9, "log10_of_the_rate_per_second_with_1_mol_per_L_of_etchant": {"ωB97M-V": 3.9, "PBE0-D3(BJ)": 4.1, "r²SCAN-D4": 5.4, "LC-ωPBE-D3(BJ)": 3.9, "CCSD(T)": 2.7, "ωB97M-V in C-PCM": 2.9}}], "net_reaction": {"about": "That bond's reaction with the neutral reagent, between separate molecules in the continuum with no explicit water, each at 1 mol/L but for water, which is pure. Against eight measured equilibria, ωB97M-V's net reactions are 28 kJ/mol (109%) too favourable for the four in which HF replaces a borate's OH, and 6 (47%) off on average for the rest.", "smiles": "N[Si](N)(N)N + OO >> N + N[Si](N)(N)OO", "free_energy_at_25_C_kJ_per_mol": {"ωB97M-V": -37.3, "PBE0-D3(BJ)": -34.1, "r²SCAN-D4": -42.7, "LC-ωPBE-D3(BJ)": -32.8, "CCSD(T)": -36.5, "ωB97M-V in C-PCM": -40.2}, "energy_without_thermal_terms_by_ωB97M-V_kJ_per_mol": -34.8}, "other_saddles_or_held_points": {"about": "These are the structures' own B3LYP-D4 energies, with no thermal terms, above the reactants' complex. None is on the paths above.", "list": [{"between": ["the reactants' complex", "an adduct"], "is_a_saddle": true, "energy_kJ_per_mol": 54.0, "changing_bonds_ang": ["Si–O 2.43"]}]}, "starts_in_the_search": 8836, "series": ["Si–NH₂, with NH₂ or OH on the centre, in which what changes is the number of OH groups on the centre", "Si–NH₂, with NH₂ or F on the centre, in which what changes is the number of F groups on the centre", "Si–NH₂, with NH₂ or NHSiH₃ on the centre, in which what changes is the number of NHSiH₃ groups on the centre", "Si(NH₂)₃ bound to N, in which what changes is the group that leaves", "Si(NH₂)₃–NH₂ with each etchant"], "structures_ang": {"the separate cluster": ["N -1.198 -1.166 0.421", "Si 0.000 -0.001 -0.001", "N 0.064 1.573 0.702", "N -0.334 0.322 -1.661", "N 1.466 -0.730 0.536", "H -1.166 -1.616 1.333", "H -2.162 -1.032 0.125", "H -0.646 2.262 0.464", "H 0.356 1.682 1.670", "H -0.529 -0.448 -2.296", "H 0.169 1.063 -2.143", "H 2.333 -0.197 0.517", "H 1.647 -1.711 0.332"], "the reactants' complex": ["N -1.109 -0.022 -1.078", "Si -1.066 -0.515 0.595", "N -0.604 -2.185 0.502", "N 0.089 0.562 1.301", "N -2.442 -0.381 1.600", "O 2.228 -0.101 -1.464", "O 1.238 -0.628 -2.371", "O 1.702 2.684 -1.331", "O -0.395 3.209 0.509", "O 2.204 -2.050 0.378", "H -1.787 -0.512 -1.665", "H -1.232 0.980 -1.231", "H -0.872 -2.790 1.279", "H -0.790 -2.674 -0.375", "H 1.020 0.568 0.882", "H 0.187 0.520 2.315", "H -2.784 0.532 1.894", "H -3.208 -1.045 1.513", "H 2.293 -0.817 -0.767", "H 0.368 -0.389 -1.911", "H 1.832 1.716 -1.272", "H 0.951 2.880 -0.729", "H -1.266 3.242 0.085", "H -0.317 2.280 0.861", "H 1.218 -2.181 0.462", "H 2.543 -2.883 0.018"], "saddle 1": ["N 0.913 2.083 0.497", "Si 1.124 0.576 -0.276", "N 2.588 0.820 -1.158", "N 1.375 -0.967 0.404", "N -0.193 0.458 -1.577", "O -1.020 0.112 0.940", "O -2.129 0.891 0.398", "O -0.709 0.774 3.475", "O -0.898 -2.283 -2.184", "O -1.844 -2.298 0.365", "H 0.204 2.228 1.208", "H 1.728 2.672 0.648", "H 2.989 0.052 -1.692", "H 2.753 1.703 -1.636", "H 2.329 -1.264 0.593", "H 0.708 -1.417 1.020", "H -0.357 -0.525 -1.884", "H 0.044 1.007 -2.410", "H -1.095 0.804 -1.208", "H -2.067 1.739 0.871", "H -0.823 0.522 2.509", "H 0.144 1.231 3.508", "H -1.267 -2.378 -1.267", "H -0.133 -2.878 -2.207", "H -2.809 -2.303 0.441", "H -1.554 -1.360 0.623"], "intermediate 1": ["N 0.018 1.420 2.269", "Si 0.016 0.513 0.800", "N 0.497 1.195 -0.745", "N -0.674 -1.114 0.762", "N -1.860 1.192 0.445", "O 1.627 -0.252 1.093", "O 2.723 0.698 1.029", "O 2.332 -1.983 -0.997", "O -1.741 -2.041 -1.620", "O 0.471 -0.763 -2.760", "H 0.871 1.502 2.815", "H -0.596 2.213 2.434", "H 1.490 1.416 -0.810", "H -0.025 1.996 -1.097", "H -0.019 -1.859 1.000", "H -1.489 -1.233 1.365", "H -2.231 0.827 -0.438", "H -1.913 2.214 0.385", "H -2.522 0.912 1.175", "H 3.005 0.748 1.958", "H 2.119 -1.411 -0.225", "H 1.729 -1.646 -1.696", "H -2.568 -1.558 -1.769", "H -1.379 -1.677 -0.756", "H -0.336 -1.277 -2.535", "H 0.455 -0.031 -2.083"], "saddle 2": ["N 0.289 1.539 2.233", "Si 0.095 0.430 0.943", "N 0.287 1.112 -0.641", "N -1.078 -0.855 0.998", "N -2.309 1.812 0.701", "O 1.452 -0.597 1.131", "O 2.692 0.080 0.797", "O 3.208 -1.286 -1.456", "O -1.343 -2.379 -1.342", "O 0.742 -0.914 -2.501", "H 0.681 1.197 3.108", "H -0.400 2.265 2.404", "H 1.132 1.678 -0.732", "H -0.497 1.671 -0.972", "H -0.775 -1.652 1.563", "H -2.010 -0.587 1.309", "H -2.887 1.523 -0.092", "H -2.158 2.818 0.594", "H -2.889 1.698 1.535", "H 2.950 -0.414 -0.034", "H 3.373 -2.221 -1.263", "H 2.308 -1.260 -1.882", "H -2.186 -2.158 -1.765", "H -1.299 -1.793 -0.533", "H 0.051 -1.558 -2.226", "H 0.570 -0.149 -1.879"], "the products' complex": ["N 2.146 0.516 -0.533", "Si 0.244 1.141 -0.336", "N 0.780 2.717 -0.778", "N -1.627 1.786 -0.434", "N -0.433 -2.856 -0.295", "O -1.304 -0.674 -1.544", "O -0.053 0.055 -1.651", "O 0.087 0.553 1.143", "O -2.156 -0.535 1.969", "O 1.300 -1.592 1.994", "H 2.548 0.667 -1.463", "H 2.202 -0.488 -0.346", "H 0.172 3.531 -0.800", "H 0.085 -3.494 -0.903", "H -1.849 2.418 0.340", "H -2.262 0.986 -0.366", "H -1.304 -0.109 1.632", "H -1.177 -3.406 0.141", "H 0.206 -2.565 0.455", "H 2.768 0.973 0.141", "H -1.860 2.275 -1.304", "H -0.995 -1.538 -1.073", "H 1.757 2.987 -0.824", "H -2.407 -1.157 1.271", "H 0.877 -0.734 1.658", "H 2.255 -1.457 1.906"]}, "run_times": ["search by a learned potential (OrbMol-v2) plus a model of solvation (26 atoms): 863 s on 32 vCPUs (Intel Xeon).", "convergence of saddles, with the descents to their ends, by B3LYP-D4 in C-PCM water, in PySCF, 3 runs (26 atoms): 281 to 565 s each on 8 vCPUs (AMD EPYC).", "relaxation of the lowest candidates by B3LYP-D4 in C-PCM water, in PySCF, 4 runs (26 atoms): 35 to 397 s each on 8 vCPUs (AMD EPYC, Intel Xeon).", "vibrations by B3LYP-D4 in C-PCM water, in PySCF, 5 runs (26 atoms): 568 to 899 s each on 16 vCPUs (AMD EPYC, Intel Xeon).", "def2-TZVPD single points in PySCF, in four functionals in SMD water, and in ωB97M-V also in C-PCM and a vacuum, 11 runs (4 to 26 atoms): 14 to 1,343 s each on 4 vCPUs (AMD EPYC, Intel Xeon).", "search by a learned potential (OrbMol-v2) plus a model of solvation, 3 runs (13 atoms): 116 to 174 s each on 16 vCPUs (AMD EPYC).", "relaxation of the lowest candidates by B3LYP-D4 in C-PCM water, in PySCF, 5 runs (4 to 13 atoms): 19 to 180 s each on 4 vCPUs (AMD EPYC, Intel Xeon).", "vibrations by B3LYP-D4 in C-PCM water, in PySCF, 5 runs (4 to 13 atoms): 12 to 307 s each on 4 vCPUs (AMD EPYC, Intel Xeon).", "search by a learned potential (OrbMol-v2) plus a model of solvation, 2 runs (4 atoms): 14 to 60 s each on 4 vCPUs (AMD EPYC)."]}